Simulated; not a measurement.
{"formula": "SmBO3", "space_group": "P-1", "property": "point defect", "of": {"defect": "O vacancy", "site": ["O", "2i", 0.0304, 0.0261, 0.7706]}, "method": {"name": "DD-RSH-CAM supercell at one k-point, with the atoms held where r²SCAN left them after a search in PBEsol, and corrected for its size", "program": "VASP 6.6.1, with our DFT code for the band gap and the permittivities, and pydefect 0.10.1 for the correction", "known_error": "Seven anion vacancies' levels were 0.2 eV from measured ones on average."}, "notes": ["VASP then ran DD-RSH-CAM on seven of the defect's structures and on the perfect cell, with the atoms held. Those are the states that were stable in r²SCAN or might become so, and the hybrid hasn't tested any other charge. The valence-band top is the perfect cell's highest level, moved by r²SCAN's step from its k-point to the true top, and the gap of 8.8 eV is DD-RSH-CAM's by our DFT code. The 4f electrons of Sm are held in the core, so any band edge, level or trapping that they would bring is left out. DD-RSH-CAM's share of exact exchange falls from 100% at short range to 29% at long range, which is the inverse of the crystal's electronic permittivity, and is half way between at 0.3 Å.", "A charge more negative than −2 would be unusual for this defect, and isn't counted.", "The remaining notes are on the crystal's structure and ground state.", "A measured crystal that otherwise matches it is reported with a distortion to a lower symmetry, which the calculated one lacks.", "A real form can lie above another if it is made at high pressure or temperature. DFT can also misrank two forms, as r²SCAN puts rutile above anatase, and hcp Co above bcc.", "Sm is calculated as trivalent, with its 4f electrons held in the core, so their moment and levels are left out. Its PAW file is pslibrary's, regenerated with an added f projector that was set by agreement with VASP.", "Sm's empty 4f level may really lie below the conduction band, and narrow the gap.", "The gap in r²SCAN is usually too narrow, unless a real 4f level lies inside it."], "caution": "Some of these results are doubtful; see the notes after them.", "structure": {"cell": {"a": 6.234, "b": 6.487, "c": 6.492, "alpha": 93.09, "beta": 107.91, "gamma": 107.44}, "sites": [["Sm", "2i", 0.0589, 0.3455, 0.271], ["Sm", "2i", 0.4377, 0.2178, 0.8133], ["B", "2i", 0.0228, 0.7861, 0.2405], ["B", "2i", 0.4905, 0.2712, 0.2763], ["O", "2i", 0.0304, 0.0261, 0.7706], ["O", "2i", 0.0891, 0.3636, 0.6464], ["O", "2i", 0.1499, 0.717, 0.1281], ["O", "2i", 0.3752, 0.3845, 0.1279], ["O", "2i", 0.3781, 0.8343, 0.7971], ["O", "2i", 0.4541, 0.2661, 0.4708]], "relaxed_in": "r²SCAN", "starting_structure": "a measured one from the Crystallography Open Database"}, "values": {"host_band_gap_eV": 8.81, "stable_charges": [2, 0, -1, -2], "further_charges_may_be_stable": true, "transition_levels": [{"charges": "+2/0", "above_valence_band_eV": 5.42, "below_conduction_band_eV": 3.39}, {"charges": "0/-1", "above_valence_band_eV": 7.04, "below_conduction_band_eV": 1.77}, {"charges": "-1/-2", "above_valence_band_eV": 7.15, "below_conduction_band_eV": 1.66}]}, "ground_state": {"method": "r²SCAN", "program": "our DFT code", "energy_above_hull_meV_per_atom": 10, "magnetic_order_without_4f_moments": "none"}, "notes_on_the_results": {"notes": ["Charges from +2 to −4 were calculated, in a supercell of 100 atoms whose images lie 10.3 Å apart. There, at one mean-value k-point, away from Γ, VASP relaxed 18 defect structures with PBEsol, and then, with r²SCAN, the best at each charge that the defect held. A relaxation stops, often at its first step in the second functional, once it is predicted to gain under 4 meV more in the first or 8 meV in the second, and that gain is counted. One that runs out of steps may have up to 50 meV left. The size correction (after Kumagai and Oba) uses a static permittivity of 9.7 to 14.3 by axis. Of three sites it is on the one that is lowest at a charge of +2, by 1.12 and 1.42 eV in PBEsol. Its other charges were started only there, and on another site its levels may differ. Of the six sites that O has, only three were calculated.", "The study in r²SCAN has these doubts. At a charge of −4, but for the move of the conduction-band bottom to HSE06's, electrons are bound hardly more deeply than in the perfect crystal, if at all, and may lie on the host. So that charge isn't counted. Whether a charge more negative than −2 is stable isn't known, since that turns on an energy that this method can't give. The hybrid ran only on its structures, so a level beside a charge of −4 isn't settled here either.", "As the Fermi level rises through the gap, the defect's charge seems to go from +2 to 0, then −1, then −2, then −3, then −4. (+2/0) lies 5.42 eV above the valence-band top and 3.39 eV below the conduction-band bottom. It takes more than one electron at once (negative U), and there the charge +1 lies 0.50 eV higher. (0/−1) lies 7.04 eV above the valence-band top and 1.77 eV below the conduction-band bottom. (−1/−2) lies 7.15 eV above the valence-band top and 1.66 eV below the conduction-band bottom. (−2/−3) isn't settled, and came out 7.87 eV above the valence-band top and 0.94 eV below the conduction-band bottom. (−3/−4) isn't settled, and came out 7.92 eV above the valence-band top and 0.89 eV below the conduction-band bottom.", "Counting from the valence-band top, the study from r²SCAN's energies, in HSE06's gap of 7.0 eV, has (+2/0) at 4.06 eV; (0/−1) at 5.71 eV; (−1/−2) at 5.82 eV; (−2/−4) at 6.62 eV. That puts (+2/0) 2.91 eV, (0/−1) 1.25 eV, (−1/−2) 1.15 eV and (−2/−4) 0.35 eV below HSE06's conduction-band bottom. Not all of that study's levels are settled.", "At a charge of +2, one O atom nearby moves 1.5 Å, to lie between two empty sites, and then has 2 B at 1.46 Å. At a charge of 0, one O atom nearby moves 2.9 Å, into the empty site (so that the vacancy is then on that atom's site), and then has 1 B at 1.36 Å. At a charge of −1, with one unpaired electron and 80% of the atoms' spin on one B and three Sm, one O atom nearby moves 3.1 Å, into the empty site (so that the vacancy is then on that atom's site), and then has 1 B at 1.35 Å. At a charge of −2, its nearest B (at first 1.35 Å away) moves about 0.3 Å inwards. At a charge of −3, with one unpaired electron and 76% of the atoms' spin on two Sm, its nearest B (at first 1.35 Å away) moves about 0.25 Å inwards.", "At a charge of +2, DD-RSH-CAM leaves a force of 0.9 eV/Å, net of any in the perfect cell, on an atom, so that state might gain up to some tenths of an eV by relaxing.", "At a charge of −3 or −4 the defect has more electrons than its kind usually holds. The extra electrons may be trapped on the host's atoms beside it, and no run shows whether they would be lower if trapped far away.", "At a charge of 0 and −1 the vacancy has moved from the site that is named to a neighbouring one, which may be of another kind. Only the nearest neighbours are listed, so longer bonds may be left out.", "The charge −1 is stable by only 0.06 eV, which is within this method's error, so it may not be stable at all. In our tests on nine oxides of Zn, Cd or main-group metals, DD-RSH-CAM's gap was always wider than the measured one, by 0.7 eV on average. So this gap may be too wide, and levels may lie nearer one edge or both than is given.", "The remaining notes are on the crystal's structure and ground state.", "The crystal's relaxation began in space group P1 with 20 atoms in the primitive cell, and ended within 0.03 Å of the higher symmetry of space group P-1.", "The crystal lies 10 meV per atom above another structure of this formula, one built by analogy with a form of GdBO₃, in space group C2/c."]}, "run_times": {"this_property": ["Our DFT code, r²SCAN DFPT permittivity and Born charges with their ground state (20 atoms, 48 k-points): 80 s on 16 vCPUs (Intel Xeon).", "Our DFT code, RPA@r²SCAN dielectric matrix at one q-point with its ground state (20 atoms, 4 k-points, 981 empty bands, 150 eV screening cutoff): 32 s on 16 vCPUs (Intel Xeon).", "Our DFT code, DD-RSH-CAM single point (20 atoms, 3×3×3 k-mesh): 52 s on 16 vCPUs (Intel Xeon).", "Our DFT code, DD-RSH-CAM's screened stand-in single point with band energies (20 atoms, 3×3×3 k-mesh, bands at 4 k-points): 62 s on 16 vCPUs (AMD EPYC).", "Our DFT code, r²SCAN single point (20 atoms, 48 k-points): 20 s on 4 vCPUs (Intel Xeon).", "Our DFT code, HSE06 single point with band energies (20 atoms, 3×3×3 k-mesh, bands at 4 k-points): 2.5 min on 16 vCPUs (Intel Xeon).", "Our DFT code, r²SCAN single point with band energies (20 atoms, 100 k-points, bands at 4 k-points): 6 s on 16 vCPUs (AMD EPYC).", "Our DFT code, r²SCAN DFPT Γ-point phonons, permittivity and Born charges with their ground state (20 atoms, 48 k-points): 15 min on 16 vCPUs (AMD EPYC).", "pydefect, finite-size charge corrections, 29 runs: 2 to 5 s each on 4 vCPUs, summing to 68 s.", "Its runs, timed or not, include those on the perfect crystal, and the semilocal search for the defect's structures."]}}